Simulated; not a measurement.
{"formula": "ZrNi5", "space_group": "F-43m", "property": "surface energy and work function", "of": {"face": "(1 0 0)", "termination": "half a plane of Ni, with 2 Ni at 0.84 Å beneath it as cut"}, "method": {"name": "r²SCAN on a slab", "program": "dft", "known_error": "In our r²SCAN tests on four faces of Fe and Ni, work functions were 0.25 to 1.0 eV too low, and Fe's mean surface energy matched measurement; other magnets' are untested."}, "notes": ["Those differ slightly, which adds to the error of any difference between the runs, and can by itself fail a check.", "The slab was started in the crystal's magnetic order, and no other was tried at the face.", "The surface stress is rough: in our test on one face of a metal, it went from 0.8 to 1.9 N/m with the mesh and the thickness.", "The moments are sizes, for each element's outermost atoms, however deep those lie. Each is within a sphere whose radius is about 0.4 of its atom's shortest bond, so a change in that bond at the face changes the value by that alone.", "The cut leaves half of one plane on each side, and a face that ends in a whole plane can have very different values.", "The cut breaks 45.3 Ni–Ni (2.38 to 2.75 Å) and 27.2 Zr–Ni (2.76 to 2.88 Å) bonds per nm², for the two new faces together.", "The slab is bare and stoichiometric. A learned potential (PET-OMat) chose its cut and starting positions, from which r²SCAN relaxed it. A reconstruction may have been missed, and no other thickness was tried.", "The remaining notes are on the crystal's structure and ground state.", "r²SCAN can give a metal moments that are too large, or that the real one lacks, and can choose the wrong order."], "structure": {"cell": {"a": 6.647}, "sites": [["Zr", "4a", 0, 0, 0], ["Ni", "4c", 0.25, 0.25, 0.25], ["Ni", "16e", 0.6235, 0.6235, 0.6235]], "relaxed_in": "r²SCAN", "starting_structure": "a calculated one from the Materials Project", "slab": {"atoms": 48, "thickness_A": 13.3, "surface_cell": {"a": 6.65, "b": 6.65, "gamma": 90.0}}}, "values": {"surface_energy_J_per_m2": 2.37, "work_function_eV": 4.7, "tensile_surface_stress_averaged_over_directions_N_per_m": 1.4, "outer_atoms_move_out_from_slab_middle_A": {"Ni": -0.4}, "moment_within_spheres_of_topmost_atoms_μB": {"Ni": 0.74}, "their_moment_within_spheres_in_the_crystal_μB": {"Ni": 0.7}}, "ground_state": {"method": "r²SCAN", "program": "dft", "energy_above_hull_meV_per_atom": 0, "magnetic_order": "ferromagnetic"}, "notes_on_the_results": {"notes": ["Another cut of this face gives 2.43 J/m², as the mean of its two sides."]}, "run_times": {"this_property": ["The learned potential PET-OMat, first guess at the structure, which DFT may not use (6 atoms): 11 s on 4 vCPUs (Intel Xeon).", "The learned potential PET-OMat, screening and relaxations of candidate slabs, 3 runs (at most 96 atoms): from 50 s (1 face) to 2.5 min (7 faces) on 16 vCPUs (AMD EPYC), summing to 4.2 min.", "r²SCAN relaxation in a fixed cell (18 atoms, 64 k-points, spin-polarised, cell with vacuum, 4 steps): 1.9 min on 4 vCPUs (Intel Xeon 6975P-C).", "r²SCAN relaxation in a fixed cell, 4 runs (spin-polarised, cell with vacuum): from 1.7 min (24 atoms, 64 k-points, 4 steps) to 6.3 min (36 atoms, 40 k-points, 5 steps) on 16 vCPUs, summing to 13 min.", "r²SCAN single point, 2 runs (spin-polarised): 2.0 min (6 atoms, 2,448 k-points) and 7.6 min (18 atoms, 144 k-points, cell with vacuum) on 4 vCPUs.", "r²SCAN single point, 4 runs (spin-polarised): from 6 s (24 atoms, 144 k-points, cell with vacuum) to 11 s (36 atoms, 84 k-points, cell with vacuum) on one H100 GPU, summing to 31 s.", "r²SCAN single point, 3 runs (spin-polarised): from 90 s (48 atoms, 81 k-points, cell with vacuum) to 4.1 min (12 atoms, 1,428 k-points) on 16 vCPUs, summing to 8.3 min.", "r²SCAN single point (6 atoms, 2,880 k-points, spin-polarised): 11 min on 4 vCPUs (Intel Xeon 6975P-C).", "r²SCAN relaxation in a fixed cell (60 atoms, 24 k-points, spin-polarised, cell with vacuum, 5 steps): 7.9 min on 16 vCPUs (Intel Xeon).", "r²SCAN single point, 2 runs (spin-polarised): 3.7 min (60 atoms, 54 k-points, cell with vacuum) and 5.4 min (12 atoms, 1,512 k-points) on 16 vCPUs.", "Together these used 13 vCPU-hours and 31 s of an H100.", "These runs were for 6 cuts of its faces together."]}}